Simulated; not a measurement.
{"formula": "HfV2F8", "space_group": "C2/m", "property": "lattice thermal conductivity", "of": {"temperature_K": 300}, "method": {"name": "the phonons' Boltzmann equation with three-phonon, four-phonon and isotope scattering but none by spins, and wave-like tunnelling between branches, on forces from r²SCAN+U", "program": "The DFT code, phono3py 4.13 and FourPhonon 1.3, with our own scripts for the force constants", "known_error": "In our test of r²SCAN near 300 K on 44 crystals that are bonded in three dimensions, it lay typically 13% above single crystals' measured values and 50% above polycrystals', and one in ten was off by a factor of 2. None of those was a metal or a magnet, or held hydrogen."}, "notes": ["The crystal is taken as perfectly ordered, and any mixing of its elements on one kind of site, as in a solid solution, would usually lower the conductivity, and greatly if their masses differ widely.", "The conductivity is a mean over directions, for the perfect lattice as it is at 0 K, whether or not that survives to this temperature.", "The force constants were fitted to the forces in 128 randomly displaced supercells, with Born charges found by perturbation theory with PBEsol+U, on the crystal as relaxed in that, with a U of 2.4 eV on V.", "The forces are those of the antiferromagnetic state that was calculated, at 0 K. Heat that the spins carry is left out, and so is their scattering of phonons. That scattering would lower the lattice's part, above all where the spins are disordered. In our test at 300 K, MnF₂, MnO and MnTe, and NiO and Fe₂O₃ with a U, came out at 0.7 to 1.4 times their measured conductivities, but Cr₂O₃ at 3.4 times.", "The strongest bonds set the cubic forces' share, which says little of a loosely held atom.", "The carriers' medians are weighted by the heat that each mode carries, and that of the free path needn't be the product of the other two. These medians follow whichever modes still carry the heat, so more scattering can raise them.", "Branches are counted from the lowest at each wavevector.", "The phonons' mesh has 770 wavevectors, and a listed mode's share of the heat is that of all its equivalent wavevectors together. The modes nearest Γ also stand for the longer waves that the mesh misses, so their shares, and those of the lowest frequencies, depend on the mesh.", "Tunnelling between branches is in the conductivity, and is left out of the shares of the heat and of the medians.", "An element's sites are numbered in the order in which the structure lists them.", "The heat capacity and the diffusivity too are the vibrations' alone.", "Wavevectors q are in the reciprocal axes of the conventional cell.", "The values leave out spin–orbit coupling.", "The remaining notes are on the crystal's structure and ground state.", "In our tests on five chlorides and bromides, the gap in r²SCAN with a U was up to 1.5 eV too narrow. We have tested no fluoride, whose gap may be several eV too narrow.", "r²SCAN+U can choose the wrong magnetic order, or give one to a crystal that really has none."], "values": {"conductivity_W_per_m_K": 4.9, "conductivity_by_axis_W_per_m_K": {"a": 3.8, "b": 6.1, "c": 5.0}, "principal_conductivities_W_per_m_K": [3.2, 5.4, 6.1], "isotopically_pure_conductivity_W_per_m_K": 4.9, "conductivity_in_100_nm_grains_W_per_m_K": 3.7, "conductivity_by_axis_within_one_100_nm_grain_W_per_m_K": {"a": 2.6, "b": 4.5, "c": 4.0}, "frequency_below_which_heat_is_carried_in_100_nm_grains_cm-1": {"50%": 61, "90%": 209}, "percent_of_heat_by_the_lowest_three_branches_in_100_nm_grains": 68, "lattice_thermal_diffusivity_mm2_per_s": 1.9, "isochoric_heat_capacity_MJ_per_m3_K": 2.64, "heat_carriers": {"median_free_path_nm": 26, "median_speed_km_per_s": 2.5, "median_lifetime_ps": 8.7, "percent_of_heat_capacity_that_carries_half_the_heat": 1.2}, "frequency_below_which_heat_is_carried_cm-1": {"50%": 52, "90%": 179}, "percent_of_heat_by_frequency_cm-1": {"0 to 25": 14, "25 to 50": 33, "50 to 75": 23, "75 to 100": 9, "100 to 125": 4, "125 to 150": 4, "150 to 175": 2, "175 to 200": 2, "200 to 225": 2, "225 to 250": 1, "over 250": 5}, "percent_of_heat_by_branch": {"1": 24, "2": 32, "3": 20, "4": 3, "5": 3, "6": 2, "7 to 33": 16}, "modes_that_carry_the_most_heat": [{"branch": 3, "at": "q = (1/5, 1/7, 0)", "equivalent_wavevectors": 4, "frequency_cm-1": 46, "speed_km_per_s": 5.4, "lifetime_ps": 17, "percent_of_heat": 2.4}, {"branch": 3, "at": "q = (0, 1/7, 0)", "equivalent_wavevectors": 2, "frequency_cm-1": 43, "speed_km_per_s": 6.1, "lifetime_ps": 19, "percent_of_heat": 2.1}, {"branch": 1, "at": "q = (0, 0, 1/11)", "equivalent_wavevectors": 2, "frequency_cm-1": 12, "speed_km_per_s": 2.6, "lifetime_ps": 94, "percent_of_heat": 2.0}, {"branch": 1, "at": "q = (0, 1/7, 1/11)", "equivalent_wavevectors": 4, "frequency_cm-1": 17, "speed_km_per_s": 2.5, "lifetime_ps": 60, "percent_of_heat": 1.9}, {"branch": 3, "at": "q = (0, 1/7, 1/11)", "equivalent_wavevectors": 4, "frequency_cm-1": 48, "speed_km_per_s": 5.0, "lifetime_ps": 13, "percent_of_heat": 1.6}, {"branch": 2, "at": "q = (1/5, 0, 0)", "equivalent_wavevectors": 2, "frequency_cm-1": 12, "speed_km_per_s": 1.7, "lifetime_ps": 180, "percent_of_heat": 1.6}, {"branch": 3, "at": "q = (1/5, 0, 0)", "equivalent_wavevectors": 2, "frequency_cm-1": 34, "speed_km_per_s": 4.8, "lifetime_ps": 22, "percent_of_heat": 1.6}, {"branch": 2, "at": "q = (1/5, 1/7, 0)", "equivalent_wavevectors": 4, "frequency_cm-1": 33, "speed_km_per_s": 3.8, "lifetime_ps": 21, "percent_of_heat": 1.5}], "heat_capacity_weighted_anharmonic_linewidth_percent_of_frequency": 2.8, "cubic_forces_at_classical_thermal_displacements_percent_of_harmonic": 20, "four_phonon_percent_of_heat_carrying_phonons_scattering": 13, "tunnelling_percent_of_conductivity": 8}, "structure": {"cell": {"a": 9.569, "b": 7.087, "c": 4.289, "beta": 93.86}, "sites": [["Hf", "2a", 0, 0, 0], ["V", "4i", 0.3823, 0, 0.7372], ["F", "4i", 0.1667, 0, 0.7446], ["F", "4i", 0.3998, 0, 0.2404], ["F", "8j", 0.0986, 0.2075, 0.246]], "relaxed_in": "r²SCAN+U (U = 1 eV on V)", "starting_structure": "a calculated one from the Alexandria database"}, "ground_state": {"method": "r²SCAN+U", "program": "dft", "energy_above_hull_meV_per_atom": 58, "magnetic_order": "antiferromagnetic"}, "notes_on_the_results": {"notes": ["The direction of the lowest principal value lies 27° from the normal to b and c.", "The conductivity would be 14% higher without four-phonon scattering, and unchanged in the relaxation-time approximation.", "Our own correction for the longest sound waves, which phono3py's mesh samples poorly, gives 11% of the conductivity.", "The grains' walls are taken to scatter every phonon. The conductivity in grains includes 0.39 W/(m K) of tunnelling, which was calculated again with the walls' scattering added to the modes' widths. The values by axis within one grain include tunnelling.", "Tunnelling isn't calculated again for the mean values without four-phonon scattering and with one isotope of each element, but is held at 0.39 W/(m K).", "By the fitted force constants, the lowest optical mode at Γ is 90 cm⁻¹, with 99% of its kinetic energy on F (58% on F3 and 33% on F1); and the lowest mode of the waves that double the cell, at q = (1/2, 1/2, 0), is 38 cm⁻¹, with 76% of its kinetic energy on Hf and 20% on F (16% on F3). Under 40 cm⁻¹ the fit can be off by tens of cm⁻¹, and can hide a weak instability. A mode can be low because its atoms are heavy, so these shares needn't show which atom is held most loosely.", "A separate calculation of its harmonic spectrum, by frozen waves, found no imaginary mode at its own wavevectors."]}, "run_times": {"this_property": ["Drawing of randomly displaced supercells: 2 s on 4 vCPUs (AMD EPYC).", "r²SCAN+U single point, 84 runs (spin-polarised): from 7 s (55 atoms, 4 k-points) to 51 s (55 atoms, 2×2×2 k-mesh) on 16 vCPUs, summing to 28 min.", "r²SCAN+U single point, 48 runs (spin-polarised): from 20 s (33 atoms, 4 k-points) to 64 s (33 atoms, 2×2×2 k-mesh) on 4 vCPUs (Intel Xeon), summing to 28 min.", "PBEsol+U single point, 2 runs (11 atoms, spin-polarised): 16 s (72 k-points) and 56 s (288 k-points) on 4 vCPUs (Intel Xeon).", "PBEsol+U relaxation (11 atoms, 72 k-points, spin-polarised, 5 steps): 31 s on 4 vCPUs (Intel Xeon).", "PBEsol+U single point with band energies, 2 runs (11 atoms, 288 k-points, spin-polarised): 12 s (bands at 35 k-points) and 15 s (bands at 125 k-points) on 16 vCPUs.", "PBEsol+U DFPT permittivity and Born charges with their ground state (11 atoms, 120 k-points, further k-points of its own for the field's response, spin-polarised): 39 s on 16 vCPUs (Intel Xeon).", "phono3py and FourPhonon, phonon Boltzmann transport with three-phonon scattering and randomly sampled four-phonon processes, after a fit of force constants to given forces (11 atoms, 770 three-phonon q-points): 4.8 min on 16 vCPUs (AMD EPYC).", "Together these used 11 vCPU-hours."]}}